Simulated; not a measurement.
{"formula": "NiPt2Ag", "space_group": "R-3m", "property": "plasma frequency and Fermi velocity", "method": {"name": "r²SCAN", "program": "The DFT code and BoltzTraP2 26.3.1", "known_error": "In our tests on 28 metals, its plasma frequencies missed the measured ones by 13% in the median and were mostly too high, most of all in the magnets Fe and FeSn, at 1.7 and 2.6 times the measured."}, "notes": ["BoltzTraP2 interpolated the bands from 338 irreducible k-points. The sums over the Fermi surface are at 300 K, without spin–orbit coupling. The plasma frequency is Drude's, unscreened. All electrons are taken to have one mean free path λ, which isn't calculated. Correlations that make electrons heavier are left out.", "These are the figures of the magnetic order that is given, and can change much with that order.", "The remaining notes are on the crystal's structure and ground state.", "r²SCAN can give a metal moments that are too large, or that the real one lacks, and can choose the wrong order."], "values": {"plasma_frequency_eV": 6.9, "rms_fermi_velocity_1e5_m_per_s": 6.36, "resistivity_times_mean_free_path_1e-16_ohm_m2": 7.67, "lowest_plasma_frequency_eV": 5.3, "highest_plasma_frequency_eV": 7.58, "resistivity_times_mean_free_path_along_best_axis_1e-16_ohm_m2": 6.46, "resistivity_times_mean_free_path_along_worst_axis_1e-16_ohm_m2": 12.3, "spin_polarisation_of_current_percent": 12}, "structure": {"cell": {"a": 2.765, "c": 26.797}, "sites": [["Ni", "3a", 0, 0, 0], ["Pt", "6c", 0, 0, 0.2573], ["Ag", "3b", 0, 0, 0.5]], "relaxed_in": "r²SCAN", "starting_structure": "a calculated one from the Alexandria database"}, "ground_state": {"method": "r²SCAN", "program": "dft", "energy_above_hull_meV_per_atom": 20, "magnetic_order": "ferromagnetic"}, "notes_on_the_results": {"notes": ["The plasma frequency is 7.58 eV in the ab plane and 5.30 along c, with a root mean square of 6.90.", "The resistivity times λ is 6.46 × 10⁻¹⁶ Ω m² in the ab plane and 12.3 along c, with a harmonic mean of 7.67.", "The mean plasma frequency is 5.16 eV for the majority spin and 4.58 eV for the minority spin, which add in squares. In these sums the two spins have 0.19 and 0.48 states per eV and atom, with root-mean-square velocities of 8.90 and 4.99 × 10⁵ m/s. With one relaxation time, the current's spin polarisation is 12%, in favour of the majority spin."]}, "run_times": {"this_property": ["r²SCAN single point with band energies, 3 runs (4 atoms, 4,624 k-points, spin-polarised): from 16 s (bands at 140 k-points) to 22 s (bands at 320 k-points) on 16 vCPUs (AMD EPYC), summing to 59 s.", "BoltzTraP2, band interpolation and Boltzmann transport, 2 runs (4 atoms, 12 bands): 19 s (338 irreducible k-points) and 20 s (140 irreducible k-points) on 4 vCPUs (AMD EPYC).", "Together these used 18 vCPU-minutes."]}}